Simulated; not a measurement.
{"formula": "AlCr3VS8", "space_group": "R3m", "property": "spontaneous polarisation and its reversal", "method": {"name": "r²SCAN, with a search for a non-polar structure from which the Berry phase could be followed, at 0 K", "program": "The DFT code, with our own scripts for that search", "known_error": "The error of these figures isn't known, since our tests against measurement counted no such run."}, "notes": ["Of four far references that were found, DFT was given only the two that a learned potential, PET-OMat, chose after relaxing each itself. No value here is the potential's.", "References were sought only in the cell of the crystal's magnetic order. An antipolar order that needs a larger cell wasn't tried, and could lie far lower, even below the crystal.", "The search can miss a real ferroelectric, as in our tests it did NaNO₂, which reverses by turning its groups.", "The remaining notes are on the crystal's structure and ground state.", "r²SCAN can choose the wrong magnetic order, or give one to a crystal that really has none."], "caution": "Some of these results are doubtful; see the notes after them.", "structure": {"cell": {"a": 6.978, "c": 16.875}, "sites": [["Al", "3a", 0, 0, 0], ["Cr", "9b", 0.1568, 0.8432, 0.4587], ["V", "3a", 0, 0, 0.6041], ["S", "3a", 0, 0, 0.3776], ["S", "3a", 0, 0, 0.8659], ["S", "9b", 0.1547, 0.8453, 0.7087], ["S", "9b", 0.1701, 0.8299, 0.2054]], "relaxed_in": "r²SCAN", "starting_structure": "a calculated one, made by putting other elements into a structure from the Materials Project or the Crystallography Open Database and relaxing it with the learned potential PET-OMat"}, "values": {"spontaneous_polarisation_μC_per_cm2": null, "switching_barrier_upper_bound_meV_per_atom": null, "polar_well_depth_upper_bound_meV_per_atom": null, "ideal_switching_field_upper_bound_MV_per_cm": null}, "ground_state": {"method": "r²SCAN", "program": "dft", "energy_above_hull_meV_per_atom": 6, "magnetic_order": "antiferromagnetic"}, "notes_on_the_results": {"notes": ["This run failed a check, so its figures are only in these notes, as calculated, and aren't given as values. The non-polar structure that was found is so distant that, without a firm path to it, it says little of the polar well.", "No polarisation or barrier is given. The reference is a non-polar structure halfway to the reversed crystal, but it came out with no gap, or one under 0.15 eV, which in a magnet may be a failing of the calculation. Each atom is taken straight to a nearby place of its kind in the reversed copy, so routes on which a group turns far, and most on which layers slide, aren't tried.", "Relaxed with its symmetry held, the reference has space group P-1, and came out 160 meV per atom above the crystal.", "With its own axes and origin, it has a = 6.708 Å, b = 6.743 Å, c = 6.748 Å, alpha = 110.58°, beta = 100.03° and gamma = 117.83°, with Al at 1a (0, 0, 0), Cr at 1d (0.5, 0, 0), Cr at 2i (0.2162, 0.7401, 0.479), V at 1h (0.5, 0.5, 0.5), S at 2i (0.224, 0.535, 0.6974), S at 2i (0.2356, 0.0581, 0.7873), S at 2i (0.2537, 0.4568, 0.1874) and S at 2i (0.3236, 0.0238, 0.2963).", "Another reference, in space group P-1, lies 329 meV per atom above the crystal. It gives no polarisation, since it came out with no gap, or one under 0.15 eV, which in a magnet may be a failing of the calculation.", "The lowest reference did relax, but we give no depth for the polar well where a calculation on its route failed or is in doubt.", "The search found only far references, which take a large shear, or a shift of over 1.2 Å for some atom or 0.56 Å as a root mean square. A real crystal may well not switch by so long a route.", "The remaining notes are on the crystal's structure and ground state.", "In its magnetic order, a distortion strains the crystal by up to 0.5% and shifts atoms by up to 0.03 Å, which is averaged out in the structure that is given.", "Without a U, the gap in r²SCAN of a compound with moments on an open d shell can be several times too narrow."]}, "run_times": {"this_property": ["The learned potential PET-OMat, screening of polarisation-switching paths (26 atoms, 4 paths): 21 s on 4 vCPUs (Intel Xeon).", "r²SCAN relaxation, 4 runs (26 atoms, spin-polarised): from 23 s (90 k-points, 2 steps) to 1.7 min (60 k-points, 17 steps) on 16 vCPUs (AMD EPYC), summing to 4.1 min.", "r²SCAN single point, 2 runs (26 atoms, spin-polarised): 32 s (216 k-points) and 58 s (240 k-points) on 16 vCPUs (AMD EPYC).", "Together these used 90 vCPU-minutes."]}}